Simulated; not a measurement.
{"formula": "SrCaCr(PO4)2", "space_group": "P-1", "property": "band gap", "method": {"name": "HSE06, without phonons or spin–orbit coupling", "program": "dft", "known_error": "In our tests on 44 magnetic insulators of 3d metals, HSE06 missed the measured gap, mostly an edge of absorption, by 0.7 eV on average, and was usually too wide."}, "notes": ["Excitations within a partly filled d shell can absorb light far below this gap.", "Coordinates of k are in the reciprocal axes of the conventional cell.", "The remaining notes are on the crystal's structure and ground state.", "r²SCAN+U can choose the wrong magnetic order, or give one to a crystal that really has none."], "structure": {"cell": {"a": 5.87, "b": 6.677, "c": 9.322, "alpha": 107.83, "beta": 105.42, "gamma": 95.33}, "sites": [["Sr", "2i", 0.1939, 0.1989, 0.4257], ["Ca", "2i", 0.4665, 0.5813, 0.8282], ["Cr", "2i", 0.1373, 0.8469, 0.037], ["P", "2i", 0.131, 0.5914, 0.2738], ["P", "2i", 0.3622, 0.0273, 0.7886], ["O", "2i", 0.1086, 0.4063, 0.117], ["O", "2i", 0.0704, 0.4552, 0.658], ["O", "2i", 0.1859, 0.9081, 0.8465], ["O", "2i", 0.1184, 0.8, 0.2374], ["O", "2i", 0.2413, 1.0032, 0.6181], ["O", "2i", 0.381, 0.5931, 0.3827], ["O", "2i", 0.4152, 0.0883, 0.1961], ["O", "2i", 0.4594, 0.2632, 0.8994]], "relaxed_in": "r²SCAN+U (U = 1 eV on Cr)", "starting_structure": "a calculated one from the Materials Project"}, "values": {"band_gap_eV": 4.95, "gap_type": "indirect, but nearly direct", "valence_top_at": "zone-boundary point k = (0, 0, 0.5)", "conduction_bottom_at": "zone-boundary point k = (0, 0.5, −0.5)", "least_direct_gap_eV": 4.96, "least_direct_gap_at": "Γ", "sizes_of_the_largest_moments_within_atomic_spheres_μB": {"Cr": 3.02}}, "ground_state": {"method": "r²SCAN+U", "program": "dft", "energy_above_hull_meV_per_atom": 34, "band_gap_eV": 3.2, "magnetic_order": "antiferromagnetic"}, "run_times": {"this_property": ["HSE06 single point with band energies (26 atoms, 20 k-points, bands at 7 k-points, spin-polarised): 2.1 min on 16 vCPUs (AMD EPYC)."]}}